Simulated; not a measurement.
{"formula": "Zr3ZnIn", "space_group": "P2_1/m", "property": "electric field gradients and quadrupole couplings", "method": {"name": "r²SCAN", "program": "dft", "known_error": "In our tests on 74 crystals, 83 quadrupole couplings of various elements lay typically 10% from the measured ones, and within 25% four times in five, though small ones can be far off."}, "notes": ["The gradients are for atoms at rest. Vzz is the tensor's principal value of largest size. A coupling is the size of eQVzz/h, for the isotope's tabulated quadrupole moment Q (Stone, IAEA, INDC(NDS)-0833, 2021). A site's number counts its element's sites in the structure's order.", "Spin–orbit coupling is left out, which can move the gradients at and beside In. In our tests it moved some heavy elements' by next to nothing, and Bi's in Bi₂Se₃ by over half."], "caution": "Some of these results are doubtful; see the notes after them.", "values": {"sites": {"Zr1": {"Vzz_1e21_V_per_m2": -4.68, "asymmetry": 0.48, "isotope": "91Zr", "quadrupole_coupling_size_MHz": 19.9, "highest_NQR_line_MHz": 5.73}, "Zr2": {"Vzz_1e21_V_per_m2": 1.72, "asymmetry": 0.2, "isotope": "91Zr", "quadrupole_coupling_size_MHz": 7.33, "highest_NQR_line_MHz": 2.18}, "Zr3": {"Vzz_1e21_V_per_m2": -7.43, "asymmetry": 0.08, "isotope": "91Zr", "quadrupole_coupling_size_MHz": 31.6, "highest_NQR_line_MHz": 9.48}, "Zn": {"Vzz_1e21_V_per_m2": 3.07, "asymmetry": 0.19, "isotope": "67Zn", "quadrupole_coupling_size_MHz": 9.04, "highest_NQR_line_MHz": 2.69}, "In": {"Vzz_1e21_V_per_m2": 8.53, "asymmetry": 0.4, "Vzz_axis": "towards a neighbouring Zn", "isotope": "115In", "quadrupole_coupling_size_MHz": 159, "highest_NQR_line_MHz": 26.2}}}, "structure": {"cell": {"a": 5.782, "b": 4.903, "c": 7.677, "beta": 105.71}, "sites": [["Zr", "2e", 0.1481, 0.25, 0.4919], ["Zr", "2e", 0.308, 0.25, 0.924], ["Zr", "2e", 0.7288, 0.25, 0.7385], ["Zn", "2e", 0.9475, 0.25, 0.1171], ["In", "2e", 0.5948, 0.25, 0.3144]], "relaxed_in": "r²SCAN", "starting_structure": "a calculated one from the Alexandria database"}, "ground_state": {"method": "r²SCAN", "program": "dft", "energy_above_hull_meV_per_atom": 70, "magnetic_order": "none"}, "notes_on_the_results": {"notes": ["By Löwdin's projections, In's p orbital along the axis of Vzz holds 0.91 electrons, and the two across it 0.95 each on average. These counts move charge from anions to cations, so they compare only between sites with like neighbours, and to about 0.03 electron. In our tests an imbalance of under 0.2 electron followed the gradient poorly.", "At Zr1, Zr2, Zr3 and Zn, a coarser mesh of k-points may change the gradient by up to a quarter, or by 0.04 × 10²¹ V/m² where it is small."]}, "run_times": {"this_property": ["r²SCAN single point with electric field gradients, 2 runs (10 atoms): 24 s (864 k-points) and 47 s (1,920 k-points) on 16 vCPUs (AMD EPYC).", "r²SCAN single point (10 atoms, 400 k-points): 18 s on 16 vCPUs (AMD EPYC).", "Together these used 24 vCPU-minutes."]}}